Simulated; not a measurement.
{"formula": "Nb4V2Si5", "space_group": "Ibam", "property": "vacancy", "of": {"defect": "Si vacancy", "site": ["Si", "8j", 0.0831, 0.5671, 0], "charge": 0}, "method": {"name": "r²SCAN supercell, relaxed in a fixed cell", "program": "dft", "known_error": "In 25 pure metals the vacancy's energy was 0.3 eV from the measured one on average and up to 1.1 eV off; no alloy or metallic compound was checked, and of magnetic compounds only two oxides, whose O vacancies were 0.3 and 0.9 eV too high."}, "notes": ["It is in a supercell of 66 atoms that repeats every 9.3 Å.", "In the compound the chemical potential of Si is at most its element's, and wherever it is lower, the vacancy costs less by as much.", "An element's sites are numbered in the order in which the structure lists them."], "values": {"formation_energy_with_its_atom_put_in_its_element_eV": 2.33, "the_same_with_no_atom_moved_eV": 2.68, "element_as": "Si (space group Fd-3m)", "change_of_net_moment_muB": 0.0}, "structure": {"cell": {"a": 7.859, "b": 16.395, "c": 4.986}, "sites": [["Nb", "8j", 0.1143, 0.1436, 0], ["Nb", "8j", 0.2453, 0.4359, 0], ["V", "8g", 0, 0.3088, 0.25], ["Si", "4a", 0, 0, 0.25], ["Si", "8j", 0.0831, 0.5671, 0], ["Si", "8j", 0.2055, 0.7826, 0]], "relaxed_in": "r²SCAN", "starting_structure": "a calculated one from the Materials Project"}, "ground_state": {"method": "r²SCAN", "program": "dft", "energy_above_hull_meV_per_atom": 0, "magnetic_order": "none"}, "notes_on_the_results": {"notes": ["Of the sites that DFT relaxed, the cheapest is Si2.", "Relaxing moves the nearest atoms: 2 V by 0.02 Å inwards on average; 5 Nb by between 0.19 Å inwards and 0.06 Å outwards; 3 Si by between 0.03 Å inwards and 0.10 Å outwards.", "A learned potential (PET-OMat) gave DFT its first guesses, and found no other low minimum by pushing the atoms around this vacancy. Also relaxed: Si1, 0.28 eV higher (its largest move is Nb's 0.13 Å); Si3, 1.21 eV higher (its largest move is Nb's 0.24 Å). That comparison is only on the relaxation's coarser k-points."]}, "run_times": {"this_property": ["The learned potential PET-OMat, relaxations of a supercell with a vacancy (65 atoms, 3 defect positions): 31 s on 16 vCPUs (Intel Xeon).", "r²SCAN relaxation in a fixed cell, 4 runs (18 k-points): from 53 s (65 atoms, 5 steps) to 75 s (65 atoms, 6 steps) on 16 vCPUs (Intel Xeon), summing to 4.4 min.", "r²SCAN single point, 11 runs: from 46 s (65 atoms, 18 k-points) to 5.0 min (65 atoms, 168 k-points) on 16 vCPUs (Intel Xeon), summing to 27 min.", "r²SCAN single point (22 atoms, 54 k-points): 22 s on 4 vCPUs (Intel Xeon).", "Together these used 8.4 vCPU-hours.", "Its runs, timed or not, include those on the perfect crystal, but not any shared ones behind its element's energy."]}}